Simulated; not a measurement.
{"formula": "KNaPrNbO5", "space_group": "P4/nmm", "property": "surface energy and band edges", "of": {"face": "(1 0 0)", "termination": "2 O, with KNaPrNbO at 1.32 Å beneath it as cut"}, "method": {"name": "r²SCAN on a slab, with HSE06 for the band edges that are marked so", "program": "our DFT code", "known_error": "In our tests on ten faces, ionisation energies were on average 0.4 eV off in HSE06 and 0.8 in r²SCAN, and up to 1.1 and 1.7 too low (MgO), and seven faces' affinities 0.3 and 0.4 eV off on average, and up to 0.9 and 1.2; the surface energy is untested."}, "notes": ["The band edges are the crystal's own, and leave out the face's states in the gap.", "The cut breaks 12.6 K–O (2.90 to 3.38 Å), 8.4 Na–O (2.31 Å) and 8.4 Pr–O (2.50 Å) bonds per nm², for the two new faces together.", "The band edges leave out the 4f levels of Pr, which may really lie in the gap and set the ionisation energy or the affinity.", "The slab is bare and stoichiometric. A learned potential (PET-OMat) chose its cut and starting positions, from which r²SCAN relaxed it, with its middle held. A reconstruction may have been missed.", "The remaining notes are on the crystal's structure and ground state.", "Pr is calculated as trivalent, with its 4f electrons held in the core, so their moment and levels are left out. Its PAW file is pslibrary's, regenerated with an added f projector that was set by agreement with VASP.", "Pr's filled 4f level can really lie above the anions' bands, and narrow the gap greatly.", "The gap in r²SCAN is usually too narrow, unless a real 4f level lies inside it."], "caution": "Some of these results are doubtful; see the notes after them.", "structure": {"origin_choice": 2, "cell": {"a": 5.766, "c": 8.26}, "sites": [["K", "2a", 0.75, 0.25, 0], ["Na", "2c", 0.25, 0.25, 0.2411], ["Pr", "2b", 0.75, 0.25, 0.5], ["Nb", "2c", 0.25, 0.25, 0.7454], ["O", "2c", 0.25, 0.25, 0.9675], ["O", "8j", 0.0207, 0.0207, 0.6745]], "relaxed_in": "r²SCAN", "starting_structure": "a calculated one from the Materials Project", "slab": {"atoms": 54, "thickness_A": 17.3, "surface_cell": {"a": 5.77, "b": 8.26, "gamma": 90.0}}}, "values": {"surface_energy_J_per_m2": 0.93, "ionisation_energy_eV": 4.35, "electron_affinity_eV": 0.56, "ionisation_energy_hse06_eV": 5.08, "electron_affinity_hse06_eV": 0.27, "gap_at_face_eV": 3.42, "empty_surface_states_below_conduction_bottom_eV": 0.36, "tensile_surface_stress_averaged_over_directions_N_per_m": -0.5, "outer_atoms_move_out_from_slab_middle_A": {"O": -0.09}}, "ground_state": {"method": "r²SCAN", "program": "our DFT code", "energy_above_hull_meV_per_atom": 0, "magnetic_order_without_4f_moments": "none"}, "notes_on_the_results": {"notes": ["Relaxing moves K atoms by up to 2.1 Å, so the values are of a face that has rearranged, and may no longer end as it was cut.", "The lowest of the face's empty states lies only 0.93 eV under the vacuum level, and so may reach well outside the face.", "The surface stress isn't converged with thickness: a thinner slab gives -0.3 N/m."]}, "run_times": {"this_property": ["The learned potential PET-OMat, first guess at the structure, which DFT may not use (18 atoms): 9 s on 4 vCPUs (Intel Xeon).", "The learned potential PET-OMat, screening and relaxations of candidate slabs, 3 runs (at most 128 atoms): from 2.2 min (1 face) to 12 min (13 faces) on 16 vCPUs (AMD EPYC), summing to 18 min.", "Our DFT code, r²SCAN relaxation in a fixed cell, 5 runs (cell with vacuum): from 15 s (36 atoms, 6 k-points, 6 steps) to 64 s (90 atoms, 6 k-points, 5 steps) on 16 vCPUs (AMD EPYC), summing to 2.7 min.", "Our DFT code, r²SCAN single point, 6 runs (cell with vacuum): from 9 s (36 atoms, 12 k-points) to 37 s (90 atoms, 8 k-points) on 16 vCPUs (AMD EPYC), summing to 2.2 min.", "Our DFT code, r²SCAN single point, 3 runs: from 18 s (18 atoms, 60 k-points) to 23 s (36 atoms, 6 k-points, cell with vacuum) on 4 vCPUs (AMD EPYC), summing to 64 s.", "Our DFT code, r²SCAN single point, 3 runs: from 8 s (18 atoms, 48 k-points) to 56 s (36 atoms, 16 k-points, cell with vacuum) on 4 vCPUs (Intel Xeon), summing to 72 s.", "Our DFT code, r²SCAN single point with band energies, 3 runs (cell with vacuum): from 33 s (54 atoms, 16 k-points, bands at 28 k-points) to 78 s (90 atoms, 8 k-points, bands at 18 k-points) on 16 vCPUs (AMD EPYC), summing to 2.5 min.", "Our DFT code, r²SCAN single point with band energies (18 atoms, 32 k-points, bands at 1 k-point): 9 s on 4 vCPUs (AMD EPYC).", "Our DFT code, HSE06 single point, 4 runs: from 19 s (18 atoms, 32 k-points) to 76 min (54 atoms, 6 k-points, cell with vacuum) on 16 vCPUs (AMD EPYC), summing to 88 min.", "Our DFT code, r²SCAN relaxation in a fixed cell (36 atoms, 9 k-points, cell with vacuum, 5 steps): 35 s on 4 vCPUs (Intel Xeon 6975P-C).", "Together these used 30 vCPU-hours.", "These runs were for 3 cuts of its faces together."]}}